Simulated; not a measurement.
{"formula": "Hf3Al3C5", "space_group": "P6_3/mmc", "property": "core-level shift in X-ray photoemission", "of": {"line": "Al 2p", "reference": "aluminium, in space group 225"}, "method": {"name": "r²SCAN without spin–orbit coupling, with a core electron lifted to the Fermi level on one atom in a supercell of 198 atoms, and the valence electrons relaxed (ΔSCF). Our own script subtracts the reference crystal's result", "program": "VASP 6.6.1", "known_error": "In our tests on 43 lines of metals it missed the measured shifts by 0.3 eV on average, and Pd's and Pt's in intermetallics were about 0.6 too high."}, "notes": ["The sites of Al are numbered as the structure lists them, and a value without a site is the mean over its atoms.", "A positive shift is a higher binding energy than the reference's. The initial-state part is from the level's depth in the ground state, and the screening part is positive where the hole is screened less well than in the reference. Satellites, vibrations and surfaces are left out.", "The level's depth is from the crystal's own cell, and the screening part from two runs of the supercell with the same settings, with the hole and without. There the hole's atom is a species of its own, and the others may have softer PAW files.", "The reference was calculated at its measured structure."], "values": {"binding_energy_from_the_fermi_level_eV": 73.12, "binding_energy_shift_eV": 0.42, "initial_state_part_eV": -0.52, "screening_part_eV": 0.94, "binding_energy_from_the_fermi_level_by_site_eV": {"Al1": 73.08, "Al2": 73.14}, "binding_energy_shift_by_site_eV": {"Al1": 0.38, "Al2": 0.44}, "initial_state_part_by_site_eV": {"Al1": -0.67, "Al2": -0.44}, "screening_part_by_site_eV": {"Al1": 1.05, "Al2": 0.88}, "counted_from": "the Fermi level", "reference_counted_from": "the Fermi level"}, "structure": {"cell": {"a": 3.319, "c": 27.392}, "sites": [["Hf", "2a", 0, 0, 0], ["Hf", "4f", "1/3", "2/3", 0.5944], ["Al", "2b", 0, 0, 0.25], ["Al", "4f", "1/3", "2/3", 0.1765], ["C", "2c", "1/3", "2/3", 0.25], ["C", "4e", 0, 0, 0.151], ["C", "4f", "1/3", "2/3", 0.0497]], "relaxed_in": "r²SCAN", "starting_structure": "a calculated one from the Materials Project"}, "ground_state": {"method": "r²SCAN", "program": "our DFT code", "energy_above_hull_meV_per_atom": 0, "magnetic_order": "none"}, "run_times": {"this_property": ["VASP, r²SCAN ground state with its core levels, 2 runs: 12 s (1 atom, 23×23×23 k-mesh) and 13 min (22 atoms, 450 k-points) on 16 vCPUs (AMD EPYC).", "VASP, r²SCAN ΔSCF core-level binding energy from a ground state and a core-hole run, 3 runs: from 77 s (27 atoms, 4×4×4 k-mesh) to 4.5 h (198 atoms, 32 k-points) on 16 vCPUs, summing to 7.6 h.", "Together these used 124 vCPU-hours.", "Its runs, timed or not, include those on its reference."]}}